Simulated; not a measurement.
{"formula": "Sr3AlAs3", "space_group": "Cmce", "property": "point defect", "of": {"defect": "C on As's site", "site": ["As", "8f", 0, 0.2096, 0.3976]}, "method": {"name": "HSE06 supercell at one k-point, with the atoms held where r²SCAN+rVV10 left them after a search in PBEsol, and corrected for its size", "program": "VASP 6.6.1, with our DFT code for the band gap and the permittivities, and pydefect 0.10.1 for the correction"}, "notes": ["Charges from +3 to −1 were calculated, in a supercell of 56 atoms whose images lie 10.1 Å apart. There, at one mean-value k-point, away from Γ, VASP relaxed 17 defect structures with PBEsol, and then, with r²SCAN+rVV10, the best at each charge that the defect held. A relaxation stops, often at its first step in the second functional, once it is predicted to gain under 4 meV more in the first or 8 meV in the second, and that gain is counted. One that runs out of steps may have up to 50 meV left. The size correction (after Kumagai and Oba) uses a static permittivity of 14.7 to 16.5 by axis. Of two sites it is on the one that is lowest at a charge of −1, by 1.19 eV in PBEsol. Its other charges were started only there, and on another site its levels may differ.", "Only the nearest neighbours are listed, so longer bonds may be left out.", "The remaining notes are on the crystal's structure and ground state.", "The gap in r²SCAN+rVV10 is typically 20 to 30% too narrow, by our tests."], "caution": "Some of these results are doubtful; see the notes after them.", "values": {"host_band_gap_eV": 1.58, "stable_charges": [2, 1, 0, -1], "transition_levels": [{"charges": "+2/+1", "above_valence_band_eV": 0.08, "below_conduction_band_eV": 1.5}, {"charges": "+1/0", "above_valence_band_eV": 0.17, "below_conduction_band_eV": 1.42}, {"charges": "0/-1", "above_valence_band_eV": 0.43, "below_conduction_band_eV": 1.15}]}, "structure": {"cell": {"a": 19.129, "b": 6.564, "c": 12.688}, "sites": [["Sr", "8f", 0, 0.174, 0.1512], ["Sr", "16g", 0.1769, 0.1877, 0.8687], ["Al", "8d", 0.4153, 0, 0], ["As", "8f", 0, 0.2096, 0.3976], ["As", "16g", 0.1586, 0.2042, 0.6201]], "relaxed_in": "r²SCAN+rVV10", "starting_structure": "a measured one from the Crystallography Open Database"}, "ground_state": {"method": "r²SCAN+rVV10", "program": "our DFT code", "energy_above_hull_meV_per_atom": 0, "magnetic_order": "none"}, "notes_on_the_results": {"notes": ["VASP then ran HSE06 on five of the defect's structures and on the perfect cell, with the atoms held. Those are the states that were stable in r²SCAN or might become so, and the hybrid hasn't tested any other charge. The valence-band top is the perfect cell's highest level, moved by r²SCAN's step from its k-point to the true top, and the gap of 1.6 eV is HSE06's by our DFT code.", "As the Fermi level rises through the gap, the defect's charge goes from +2 to +1, then 0, then −1. (+2/+1) lies 0.08 eV above the valence-band top and 1.50 eV below the conduction-band bottom. (+1/0) lies 0.17 eV above the valence-band top and 1.42 eV below the conduction-band bottom. (0/−1) lies 0.43 eV above the valence-band top and 1.15 eV below the conduction-band bottom.", "Counting from the valence-band top, the study from r²SCAN+rVV10's energies, in the same gap, has (0/−1) at 0.44 eV.", "At a charge of −1, it has 2 Al at 1.97 Å and 5 Sr at 2.75 to 3.63 Å, where As had 2 Al at 2.49 Å and 5 Sr at 3.11 to 3.47 Å. At a charge of 0, with one unpaired electron and 64% of the atoms' spin on one C, it has 2 Al at 2.03 Å and 5 Sr at 2.85 to 3.63 Å, where As had 2 Al at 2.49 Å and 5 Sr at 3.11 to 3.47 Å. At a charge of +1, it has 2 Al at 1.88 Å, 1 As at 2.20 Å and 2 Sr at 2.74 to 2.77 Å, where As had 2 Al at 2.49 Å and 5 Sr at 3.11 to 3.47 Å (of which 4 Sr are now 4.18 to 4.54 Å away), and lies 1.5 Å off the site. At a charge of +2, with one unpaired electron and 75% of the atoms' spin on one C and one As, it has 2 Al at 1.91 Å, 1 As at 2.02 Å and 1 Sr at 2.77 Å, where As had 2 Al at 2.49 Å and 5 Sr at 3.11 to 3.47 Å (of which 4 Sr are now 4.34 to 4.76 Å away), and lies 1.7 Å off the site.", "That near the valence-band top, and at so high a charge, (+2/+1) may not lie in the gap at all, given the error of the correction for the cell's size.", "The charge +1 is stable by only 0.05 eV, which is within this method's error, so it may not be stable at all.", "The remaining notes are on the crystal's structure and ground state.", "Learned potentials relaxed some other structures of this formula and put them higher, and DFT didn't calculate them, so one may still be lower."], "on_the_method": {"known_error": "Only two deep acceptors' levels were checked, which were 0.06 and 0.13 eV deeper than measured."}}, "run_times": {"this_property": ["Our DFT code, r²SCAN single point (28 atoms, 12 k-points): 18 s on 4 vCPUs (AMD EPYC).", "Our DFT code, r²SCAN single point (28 atoms, 48 k-points): 16 s on 16 vCPUs (AMD EPYC).", "Our DFT code, r²SCAN single point with band energies (28 atoms, 12 k-points, bands at 31 k-points): 17 s on 16 vCPUs (AMD EPYC).", "Our DFT code, r²SCAN single point with band energies (28 atoms, 12 k-points, bands at 4 k-points): 22 s on 4 vCPUs (AMD EPYC).", "Our DFT code, HSE06 single point (28 atoms, 12 k-points): 2.5 min on 32 vCPUs (AMD EPYC).", "Our DFT code, r²SCAN single point with band energies (28 atoms, 45 k-points, bands at 4 k-points): 46 s on 4 vCPUs (Intel Xeon 6975P-C).", "Our DFT code, r²SCAN DFPT Γ-point phonons, permittivity and Born charges with their ground state (28 atoms, 45 k-points, further k-points of its own for the field's response): 18 min on 16 vCPUs (AMD EPYC).", "pydefect, finite-size charge corrections, 29 runs: 2 to 4 s each on 4 vCPUs, summing to 76 s.", "Its runs, timed or not, include those on the perfect crystal, and the semilocal search for the defect's structures."]}}